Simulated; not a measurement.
{"formula": "Bi3O4F", "space_group": "C2", "property": "effective masses", "method": {"name": "r²SCAN without spin–orbit coupling or phonons, as the bare bands' conductivity masses, averaged over each edge's carriers at 300 K", "program": "The DFT code and BoltzTraP2 26.3.1", "known_error": "Without spin–orbit coupling, masses in compounds of Tl, Pb, Bi, Po or At can be far off, and in our tests on two lead chalcogenides were about four times the measured ones or more."}, "notes": ["A carrier's mass is the harmonic mean over directions.", "The distance to the next band is the least at one k-point, among the states within 0.1 eV of the edge.", "Spin–orbit coupling on its heavy atoms can change the masses markedly.", "Coordinates of k are in the reciprocal axes of the conventional cell.", "The remaining notes are on the crystal's structure and ground state.", "With spin–orbit coupling a gap in r²SCAN is usually too narrow, so it needn't be nearer the real one than the gap without."], "caution": "The crystal's structure or ground state is in some doubt; see the notes after the results.", "values": {"electron_mass_mₑ": 0.69, "electron_masses_by_direction_mₑ": {"at 24° from c": 0.45, "along b": 0.6, "at 15° from [101]": 2.2}, "electron_density_of_states_mass_mₑ": 0.96, "effective_density_of_conduction_states_at_300_K_per_cm3": 2.4e+19, "conduction_bottom_at": "zone-boundary point k = (1, 0, 0)", "distance_to_the_next_conduction_band_eV": 0.22, "hole_mass_mₑ": 2.8, "hole_masses_by_direction_mₑ": {"along c": 1.3, "along b": 3.6, "normal to the bc plane": 17}, "hole_density_of_states_mass_mₑ": 4.6, "effective_density_of_valence_states_at_300_K_per_cm3": 2.5e+20, "valence_top_at": "zone-boundary point k = (0.5, 0.5, 0)", "distance_to_the_next_valence_band_eV": 0.41}, "structure": {"cell": {"a": 17.62, "b": 5.654, "c": 5.755, "beta": 100.12}, "sites": [["Bi", "2a", 0, 0, 0], ["Bi", "2b", 0, 0.4157, 0.5], ["Bi", "4c", 0.1565, 0.9196, 0.5368], ["Bi", "4c", 0.1569, 0.5017, 0.0297], ["O", "4c", 0.0689, 0.1409, 0.3618], ["O", "4c", 0.0705, 0.278, 0.8612], ["O", "4c", 0.0999, 0.7582, 0.7998], ["O", "4c", 0.1035, 0.6661, 0.2984], ["F", "4c", 0.248, 0.5203, 0.7403]], "relaxed_in": "r²SCAN", "starting_structure": "a calculated one from the Alexandria database"}, "ground_state": {"method": "r²SCAN", "program": "dft", "energy_above_hull_meV_per_atom": 31, "magnetic_order": "none"}, "notes_on_the_results": {"notes": ["The remaining notes are on the crystal's structure and ground state.", "Another structure of this formula, one from the Materials Project in space group P2/c, lies 17 meV per atom below the crystal.", "Without spin–orbit coupling, a wide gap in r²SCAN of an oxide of Bi is typically within about 10% of the measured edge of absorption."]}, "run_times": {"this_property": ["r²SCAN single point with band energies, 5 runs (16 atoms, 36 k-points): from 11 s (bands at 58 k-points) to 40 s (bands at 320 k-points) on 16 vCPUs, summing to 2.0 min.", "r²SCAN single point with band energies (16 atoms, 36 k-points, bands at 25 k-points): 36 s on 4 vCPUs (Intel Xeon).", "BoltzTraP2, band interpolation and Boltzmann transport (16 atoms, 4 bands, 590 irreducible k-points): 29 s on 4 vCPUs (AMD EPYC).", "Together these used 37 vCPU-minutes."]}}